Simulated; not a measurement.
{"formula": "Rb6H5Cl", "space_group": "C2/m", "property": "phonon spectrum", "method": {"name": "harmonic phonons by finite displacements in r²SCAN+rVV10", "program": "The DFT code for the forces and phonopy 4.13 for the interpolation, with our own scripts for the force constants and sums", "known_error": "In our tests of r²SCAN on insulators without moments, the highest optical frequency at Γ, without any longitudinal shift, was typically 1.3% from the measured one (91 crystals) and the entropy at 298 K 1.2% (62), with nine in ten within about 6 and 4%, but one soft polar mode was 30% too low."}, "notes": ["The force constants are from frozen waves at 6 distinct wavevectors, on a superlattice that is at least 14 Å across.", "The LO–TO splitting is from Born charges and ε∞ found by perturbation theory with r²SCAN.", "The optical frequencies at Γ are without the shift of the longitudinal modes.", "The sums over the modes are given whether or not the crystal survives to each temperature, and leave out anharmonicity and thermal expansion.", "An instability between the calculated wavevectors could be missed, as could a weak one to a uniform strain.", "The Debye temperature is that of a Debye spectrum with the same mean frequency, and can lie far from the usual one, which rests on the sound waves.", "The dispersion's lines are in the reciprocal axes of the conventional cell, and run from Γ up to the wave that doubles the primitive cell. A point with * is interpolated, which is least sure for the lowest branches, and can make a real mode imaginary. At ζ = 0 the longitudinal modes have their shift for that direction.", "Wavevectors q are in the reciprocal axes of the conventional cell. After ≡ comes the shortest equivalent one.", "The remaining notes are on the crystal's structure and ground state.", "The gap in r²SCAN+rVV10 is typically 20 to 30% too narrow, by our tests."], "values": {"has_imaginary_modes": false, "highest_frequency_cm-1": 758, "optical_frequencies_at_gamma_cm-1": [47, 49, 49, 52, 62, 63, 67, 68, 73, 74, 78, 78, 80, 85, 102, 145, 148, 151, 426, 438, 456, 477, 488, 508, 510, 537, 538, 553, 581, 633, 633, 641, 718], "highest_longitudinal_frequency_at_gamma_cm-1": 758, "frequencies_at_zone_boundary_cm-1": {"q = (1, 0, 0) ≡ (0, 1, 0)": [38, 39, 39, 43, 45, 48, 49, 53, 60, 63, 64, 64, 77, 77, 78, 81, 82, 101, 145, 149, 157, 430, 451, 468, 484, 490, 513, 519, 522, 541, 551, 631, 643, 651, 716, 725], "q = (0, 0, 1/2)": [38, 38, 41, 41, 48, 52, 59, 61, 62, 66, 67, 68, 75, 75, 76, 78, 83, 91, 147, 150, 154, 427, 452, 463, 502, 505, 519, 521, 540, 552, 587, 618, 624, 653, 670, 753], "q = (1/2, 1/2, 0)": [39, 39, 42, 45, 47, 52, 57, 59, 59, 61, 63, 65, 72, 77, 78, 82, 83, 95, 146, 150, 155, 430, 454, 465, 489, 490, 511, 519, 539, 568, 591, 595, 632, 668, 674, 729], "q = (1/2, 1/2, 1/2)": [39, 40, 43, 44, 47, 48, 48, 53, 55, 56, 56, 69, 73, 75, 82, 82, 89, 102, 147, 150, 153, 431, 457, 460, 473, 488, 490, 509, 532, 537, 564, 613, 666, 669, 688, 722], "q = (1, 0, 1/2) ≡ (0, 1, 1/2)": [43, 43, 44, 45, 47, 50, 51, 52, 55, 57, 60, 69, 72, 75, 78, 84, 90, 96, 147, 151, 152, 443, 443, 455, 484, 495, 500, 508, 521, 586, 597, 621, 626, 655, 675, 716]}, "dispersion_cm-1": {"(ζ, 0, 0)": {"ζ = 0": [0, 0, 0, 48, 49, 49, 52, 62, 63, 67, 70, 73, 74, 77, 78, 80, 85, 102, 145, 151, 154, 438, 445, 473, 477, 508, 510, 537, 538, 553, 581, 604, 633, 641, 718, 731], "ζ = 1/2*": [39, 40, 45, 45, 46, 51, 52, 55, 61, 61, 65, 69, 70, 76, 76, 82, 87, 94, 146, 151, 153, 429, 456, 465, 487, 489, 517, 517, 535, 559, 598, 602, 633, 653, 683, 731], "ζ = 1": [38, 39, 39, 43, 45, 48, 49, 53, 60, 63, 64, 64, 77, 77, 78, 81, 82, 101, 145, 149, 157, 430, 451, 468, 484, 490, 513, 519, 522, 541, 551, 631, 643, 651, 716, 725]}, "(0, ζ, 0)": {"ζ = 0": [0, 0, 0, 47, 49, 49, 52, 62, 63, 67, 68, 73, 75, 78, 78, 80, 85, 102, 145, 148, 157, 426, 456, 477, 488, 508, 510, 537, 538, 547, 553, 633, 633, 641, 718, 722], "ζ = 1/2*": [19, 27, 36, 44, 48, 52, 53, 54, 57, 60, 69, 70, 73, 77, 79, 83, 85, 101, 145, 149, 157, 428, 454, 481, 491, 495, 507, 527, 535, 537, 543, 625, 648, 655, 712, 724], "ζ = 1": [38, 39, 39, 43, 45, 48, 49, 53, 60, 63, 64, 64, 77, 77, 78, 81, 82, 101, 145, 149, 157, 430, 451, 468, 484, 490, 513, 519, 522, 541, 551, 631, 643, 651, 716, 725]}, "(0, 0, ζ)": {"ζ = 0": [0, 0, 0, 48, 49, 49, 52, 63, 64, 67, 68, 73, 74, 77, 78, 80, 85, 102, 146, 151, 153, 427, 438, 477, 487, 508, 510, 537, 538, 550, 581, 633, 633, 641, 672, 754], "ζ = 1/4*": [23, 23, 33, 46, 48, 51, 51, 58, 65, 68, 69, 72, 73, 76, 78, 82, 82, 96, 146, 151, 154, 427, 442, 476, 493, 501, 517, 530, 537, 551, 586, 626, 628, 645, 672, 753], "ζ = 1/2": [38, 38, 41, 41, 48, 52, 59, 61, 62, 66, 67, 68, 75, 75, 76, 78, 83, 91, 147, 150, 154, 427, 452, 463, 502, 505, 519, 521, 540, 552, 587, 618, 624, 653, 670, 753]}}, "density_of_states": {"bin_width_cm-1": 40, "percent_of_modes": [5, 36, 9, 8, 0, 0, 0, 0, 0, 0, 3, 6, 10, 6, 3, 3, 5, 3, 2]}, "mean_frequency_cm-1": 275, "mean_frequency_by_element_cm-1": {"Rb": 65, "H": 555, "Cl": 133}, "debye_temperature_of_the_mean_frequency_K": 527, "widest_gap_cm-1": 268, "branch_groups": [{"branches": 18, "range_cm-1": [0, 102], "kinetic_energy_percent": {"Rb": 97}}, {"branches": 3, "range_cm-1": [145, 157], "kinetic_energy_percent": {"Cl": 80, "Rb": 19}}, {"branches": 15, "range_cm-1": [425, 758], "kinetic_energy_percent": {"H": 100}}], "zero_point_energy_meV_per_atom": 51.1, "vibrational_free_energy_meV_per_atom": {"50 K": 50, "100 K": 43, "200 K": 21, "298 K": -10, "600 K": -143, "1000 K": -376}, "vibrational_entropy_J_per_K_mol_atoms": {"50 K": 7.7, "100 K": 16.0, "200 K": 26.5, "298 K": 34.0, "600 K": 49.5, "1000 K": 61.8}, "isochoric_heat_capacity_J_per_K_mol_atoms": {"50 K": 10.1, "100 K": 13.4, "200 K": 17.4, "298 K": 20.3, "600 K": 23.5, "1000 K": 24.4}, "isochoric_specific_heat_at_298_K_J_per_g_K": 0.44, "mean_on_site_force_constant_N_per_m": {"Rb": 27, "H": 19, "Cl": 41}, "rms_displacement_along_one_axis_at_298_K_Å": {"Rb": 0.177, "H": 0.218, "Cl": 0.166}, "rms_displacement_along_one_axis_at_0_K_Å": {"Rb": 0.059, "H": 0.178, "Cl": 0.067}, "rms_displacement_by_axis_at_298_K_Å": {"Rb": {"a": 0.176, "b": 0.177, "c": 0.177}, "H": {"a": 0.218, "b": 0.218, "c": 0.218}, "Cl": {"a": 0.164, "b": 0.166, "c": 0.166}}}, "structure": {"cell": {"a": 7.457, "b": 12.915, "c": 7.444, "beta": 109.5}, "sites": [["Rb", "4i", 0.2385, 0, 0.7641], ["Rb", "8j", 0.2377, 0.1756, 0.2443], ["H", "2a", 0, 0, 0], ["H", "4g", 0, 0.3351, 0], ["H", "4h", 0, 0.1671, 0.5], ["Cl", "2d", 0, 0.5, 0.5]], "relaxed_in": "r²SCAN+rVV10", "starting_structure": "a calculated one from the Alexandria database"}, "ground_state": {"method": "r²SCAN+rVV10", "program": "dft", "energy_above_hull_meV_per_atom": 11, "magnetic_order": "none"}, "notes_on_the_results": {"notes": ["The zone's boundary is listed only where a wave doubles the cell. The softest mode there has 100% of its kinetic energy on Rb. Rb moves furthest."]}, "run_times": {"this_property": ["r²SCAN+rVV10 single point, 27 runs (12 atoms, 40 k-points): 11 to 30 s each on 4 vCPUs (Intel Xeon), summing to 8.2 min.", "r²SCAN+rVV10 single point, 72 runs (24 atoms, 20 k-points): 5 to 28 s each on 16 vCPUs, summing to 15 min.", "r²SCAN DFPT permittivity and Born charges with their ground state (12 atoms, 3×3×3 k-mesh, further k-points of its own for the field's response): 6 s on 16 vCPUs (AMD EPYC).", "phonopy, phonon spectrum and thermal properties from given force constants (12 atoms): 4 s on 4 vCPUs (AMD EPYC).", "phonopy, phonon density of states from given force constants (12 atoms): 2 s on 4 vCPUs (AMD EPYC).", "phonopy, phonon dispersion from given force constants (12 atoms): 2 s on 4 vCPUs (AMD EPYC).", "Together these used 4.5 vCPU-hours."]}}